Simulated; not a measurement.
{"formula": "Fe2B2O5", "space_group": "P-1", "property": "the paramagnet's gap, local moments and mass enhancement, from its d electrons' repulsion", "method": {"name": "DFT+DMFT, starting from the crystal as relaxed in r²SCAN+U (U = 2.5 eV on Fe)", "program": "w2dynamics 1.1.5; Quantum ESPRESSO 7.5; TRIQS 4.0.2", "settings": {"double_counting": "following", "kelvin": 600, "anion_u": true}, "run_in": "PBEsol+DMFT at 600 K", "by_quantity": ["band gap: PBEsol+DMFT at 600 K, paramagnetic"], "in_general": "Dynamical mean-field theory solves open d shells' density–density repulsion by quantum Monte Carlo, without magnetic order, spin–orbit coupling or correlations between atoms. It starts from DFT, with a fixed U lowering anions' p levels. U is from linear response (±0.5 eV), and J 70% of the atom's. Gaps are mostly within 1 eV of measurement (Fe₂O₃'s is nearly doubled), γ within about threefold. Some Mott insulators stay metallic. Its bands are r²SCAN's, or PBEsol's if that loop fails, lets a d count run away or loses a high spin. In our tests its gaps on r²SCAN's and PBEsol's bands differed by up to about 0.8 eV, either way. On r²SCAN's its γ was lower in 9 of 10 metals, typically by 15%, and so further below measurement in 8. On r²SCAN's bands over a third of the high-spin oxides of Mn, Fe and Co didn't settle, and so got no values. On PBEsol's, the fluoride MnF₂'s gap is 2 to 4 eV too narrow. Quantum ESPRESSO gives the bands and U. TRIQS gives the orbitals and lattice sums, and w2dynamics the Monte Carlo, which TRIQS repeats. Our own scripts run the loop, fit the self-energy, and derive gaps, masses and γ.", "caveats": ["A broad band may give none, though it holds many states. The gap is found from a self-energy that is continued from imaginary frequencies, so gaps that differ by under about 0.4 eV may differ only by noise.", "Hund's coupling, the double counting and the use of a U on anions were chosen here to suit measured gaps, masses and heat capacities, perhaps including this crystal's."]}, "caution": "Some of these results are doubtful; see the notes after them.", "values": {"paramagnet's_state_by_DMFT_(insulator_semimetal_bad_metal_damped_metal_or_Fermi_liquid)": "insulator", "paramagnet's_gap_by_DMFT_in_eV": 3.8, "magnetic_ions'_share_of_the_states_at_the_poorer_edge_of_the_gap_by_DMFT_taken_as_0_if_there_is_no_gap_or_a_wide_band_sets_it_in_%": 60, "mass_enhancement_by_DMFT": null, "electronic_heat_capacity_coefficient_γ_by_DMFT_per_formula_unit_in_mJ/(mol_K²)": null, "paramagnet's_largest_lasting_local_moment_along_one_axis_by_DMFT_in_μB": 3.9, "largest_instantaneous_local_moment_along_one_axis_by_DMFT_in_μB": 3.89}, "structure": {"cell": {"a": 3.265, "b": 6.134, "c": 9.395, "alpha": 104.11, "beta": 90.67, "gamma": 91.83}, "sites": [["Fe", "2i", 0.2373, 0.3636, 0.101], ["Fe", "2i", 0.2652, 0.7908, 0.6373], ["B", "2i", 0.3038, 0.3204, 0.6454], ["B", "2i", 0.3349, 0.8748, 0.1692], ["O", "2i", 0.2139, 0.0866, 0.1792], ["O", "2i", 0.2355, 0.2728, 0.4994], ["O", "2i", 0.2556, 0.5255, 0.7387], ["O", "2i", 0.262, 0.6904, 0.0571], ["O", "2i", 0.4408, 0.1419, 0.7032]], "relaxed_in": "r²SCAN+U (U = 2.5 eV on Fe)", "starting_structure": "a calculated one from the Materials Project"}, "notes_on_the_results": {"notes": ["DFT+DMFT of the paramagnet at 600 K, by w2dynamics and TRIQS on Quantum ESPRESSO's PBEsol bands without spin. The p levels are lowered by a fixed U, from linear response in other compounds: 8 eV on O. The d shells have U from linear response and J at 70% of the free atom's: 7.1 and 0.82 eV for Fe1; 7.3 and 0.82 eV for Fe2. r²SCAN's bands were tried first, but the loop didn't settle in two runs.", "The paramagnet is an insulator, with a gap of 3.8 eV, where the bands have none. In their nearest 0.5 eV, the main bodies of states are 37% Fe1 d and 59% Fe2 d on the filled side and 30% Fe1 d and 30% Fe2 d on the empty one. They begin 0.3 eV further apart than the gap's edges, so the few states that set it may be of another kind.", "Fe1's d shell holds 6.11 electrons with its share of the bonds (6.47 in the bands), and that number fluctuates by ±0.35. Electrons in each orbital, lowest level first (x lies along a, and z at right angles to a and b): t₂g 1.42; t₂g (dxy) 1.33; t₂g 1.26; eg (dxz) 1.04; eg 1.05.", "Fe1's moment is 3.89 μB at any instant, as a root mean square along one axis, and 3.87 μB of that lasts rather than being screened. Its d states peak at about −3.9 and +2.7 eV from the middle of the gap.", "Fe2's d shell holds 6.10 electrons with its share of the bonds (6.40 in the bands), and that number fluctuates by ±0.35. Electrons in each orbital, lowest level first (x lies along a, and z at right angles to a and b): mixed 1.70; dxy 1.26; dyz 1.05; mixed 1.05; dxz 1.04.", "Fe2's moment is 3.89 μB at any instant, as a root mean square along one axis, and 3.88 μB of that lasts rather than being screened. Its d states peak at about −4.0 and +2.8 eV from the middle of the gap. Peaks that lie over 1 eV away are rough, and may merge. A broad band may give none, though it holds many states. The gap is found from a self-energy that is continued from imaginary frequencies, so gaps that differ by under about 0.4 eV may differ only by noise."], "on_the_method": {"caveats": ["In their nearest 0.5 eV, the main bodies of states are 37% Fe1 d and 59% Fe2 d on the filled side and 30% Fe1 d and 30% Fe2 d on the empty one. They begin 0.3 eV further apart than the gap's edges, so the few states that set it may be of another kind."]}}, "run_times": {"this_calculation": ["Quantum ESPRESSO, DFPT@PBEsol linear-response Hubbard U with its ground state (18 atoms, 2 perturbed atoms, coarse k- and q-meshes): 11 min on 16 vCPUs (AMD EPYC)."]}}